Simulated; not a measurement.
{"formula": "Sr2Ge3O8", "space_group": "C2/m", "property": "point defect", "of": {"defect": "Cl on O's site", "site": ["O", "4i", 0.3983, 0, 0.5256]}, "method": {"name": "r²SCAN supercell at one k-point, searched from several starting structures in PBEsol, relaxed in VASP, given its energies by single points in our DFT code, corrected for its size, and set against HSE06's band edges", "program": "VASP 6.6.1 for the supercells' structures, with our DFT code for their energies, our DFT code for the band edges and the permittivity, and pydefect 0.10.1 for the correction", "known_error": "Twenty donors' levels were 0.15 eV from measured ones on average, but the seven deeper than 0.1 eV were 0.4 off and the worst 1.4; formation energies were 0.5 eV off for Schottky and Frenkel pairs, nearly all in halides, and a like calculation of neutral oxygen vacancies was 0.8 eV off. All those tests but the oxygen vacancies' had VASP's energies for the supercells, and not our DFT code's. The cells weren't relaxed again in our DFT code, which would usually change the energies only slightly."}, "notes": ["Charges from +1 to −1 were calculated, in a supercell of 78 atoms whose images lie 9.9 Å apart. There, at one mean-value k-point, away from Γ, VASP relaxed twelve defect structures with PBEsol, and then, with r²SCAN, the best at each charge that the defect held. A relaxation stops, often at its first step in the second functional, once it is predicted to gain under 4 meV more in the first or 8 meV in the second, and that gain is counted. One that runs out of steps may have up to 50 meV left. The size correction (after Kumagai and Oba) uses a static permittivity of 8.1 to 15.4 by axis. Of three sites it is on the one that is lowest at a charge of +1, by 0.60 and 0.80 eV in PBEsol. Its other charges were started only there, and on another site its levels may differ.", "The remaining notes are on the crystal's structure and ground state.", "The gap in r²SCAN is typically 20 to 30% too narrow, by our tests."], "caution": "Some of these results are doubtful; see the notes after them.", "values": {"host_band_gap_eV": 4.67, "stable_charges": [1, 0], "further_charges_may_be_stable": true, "transition_levels": [{"charges": "+1/0", "above_valence_band_eV": null, "below_conduction_band_eV": null}], "formation_energy_with_fermi_level_at_valence_band_top_eV": {"+1": -1.6, "0": null, "-1": 6.99}, "formation_energy_with_fermi_level_in_mid_gap_eV": 0.73, "growth_for_these_energies": {"favours_the_defect": "most", "chemical_potentials_from_elements_at_0_K_eV": {"Cl": -2.13, "O": -2.74}, "in_equilibrium_with": ["the phases into which the crystal would decompose, in its place", "elemental Ge", "solid SrGeO₃ from the Materials Project", "solid SrGe₄O₉ from the Materials Project", "solid Sr₂GeO₃Cl₂ (structure by analogy)"]}, "unpaired_electrons": {"+1": 0, "0": 1}}, "structure": {"cell": {"a": 11.768, "b": 5.973, "c": 4.969, "beta": 109.83}, "sites": [["Sr", "4i", 0.2778, 0, 0.8312], ["Ge", "2a", 0, 0, 0], ["Ge", "4h", 0, 0.2639, 0.5], ["O", "4i", 0.0936, 0, 0.3969], ["O", "4i", 0.3983, 0, 0.5256], ["O", "8j", 0.0904, 0.218, 0.8828]], "relaxed_in": "r²SCAN", "starting_structure": "a calculated one from the Alexandria database"}, "ground_state": {"method": "r²SCAN", "program": "our DFT code", "energy_above_hull_meV_per_atom": 51, "magnetic_order": "none"}, "notes_on_the_results": {"notes": ["Aligned by the mean electrostatic potential, HSE06's valence-band top lies 0.86 eV below r²SCAN's, and its conduction-band bottom 0.32 eV above r²SCAN's, whose gap is 3.49 eV with the supercell's settings. Unless it is said below, a deep level stays put while those edges move, so its depth changes by that edge's shift.", "The formation energies and levels are from single points in our DFT code with r²SCAN, at the same k-point, on the structures that VASP relaxed: the perfect cell's and the defect's at charges of +1, 0 and −1, and also as the trapped electron distorts it. The elements' energies are our DFT code's too, as the chemical potentials are. The structures, the spins, the orbitals that decide which states count and the relaxation that follows a capture are VASP's. So are r²SCAN's own gap and band edges above.", "It isn't known whether the defect can turn negative.", "At a charge of +1, it has 2 Ge at 2.52 Å, 4 Sr at 2.69 to 3.42 Å and 4 O at 2.81 to 2.92 Å, where O had 2 Ge at 1.88 Å, 2 Sr at 2.40 to 3.26 Å and 3 O at 2.49 to 2.68 Å, and lies 0.6 Å off the site. At a charge of 0 the defect has the localised electron. 41% of its orbital is on one Ge, with 42% in all on four O and 6% on one Cl nearby. The Ge's 5 bonds to O, of 1.83 to 2.03 Å, change by between −0.03 and +0.64 Å, and its bond to Cl, of 2.52 Å, lengthens by 0.28 Å. A bond breaks between one Ge and one O, which part from 2.03 to 2.68 Å.", "At a charge of −1 it or the atoms near it can rearrange, but the best such structure that was found misses being stable by 0.16 eV where it comes nearest: it has 2 Ge at 2.50 to 2.84 Å, 3 Sr at 2.66 to 2.96 Å and 3 O at 2.66 to 2.87 Å, where O had 2 Ge at 1.88 Å, 1 Sr at 2.40 Å and 2 O at 2.68 to 3.01 Å, and lies 1.0 Å off the site.", "These energies put the crystal 51 meV per atom above its competing phases of other formulas, so it is taken as level with them, which narrows the chemical potentials' range or fixes them.", "The following capture's numbers are only for information, and aren't settled, since the energy of one of its two charges isn't. At a charge of 0 the defect can capture a hole from the valence-band top, which frees 3.76 eV. The atoms then move, by 5.6 amu^½ Å in mass-weighted distance, and give 1.73 eV to phonons, so the emission peaks at 2.03 eV. Of that relaxation, 0.40 eV is the correction for the cell's size, mostly for the ions' polarisation beyond it. The motion and its forces are only those within the cell. By the forces that set off that motion, the phonons' mean energy is 54 meV, and so the Huang–Rhys factor is 32. That makes the band 0.72 eV wide at half its height in the cold, and 0.82 eV at 300 K. The two states' parabolas cross 0.59 eV up, which is the classical barrier to capture without light. Any error in HSE06's gap passes into these energies.", "At a charge of 0 the electron is loosely trapped. In our tests such ones came out up to 1.1 eV deeper than in HSE06, so that charge's energy and levels aren't settled.", "These numbers aren't settled, and are only for information. With the Fermi level at the valence-band top, the formation energy came out at 2.16 eV at a charge of 0. A localised carrier's energy is from an orbital of the distorted cell without it, and moves with its band edge from r²SCAN to HSE06. Counted from the valence-band top, the runs put the level (+1/0) at 3.76 eV.", "Cl₂ and O₂ are taken as no richer than at 1000 K and 1 bar, and all else is at 0 K. With the Fermi level less than 1.60 eV above the valence-band top its energy is below zero, so it would form until it had pushed the Fermi level back. No growth is in equilibrium with so unstable a crystal. Its own atoms' chemical potentials are on average 0.05 eV higher than those that are used, and one element's may be many times that, which would shift the formation energies, but not the levels. The supercell's shape and volume were held, and the strain around this Cl reaches its images, so the formation energies may be too high or too low.", "Only the nearest neighbours are listed, so longer bonds may be left out. HSE06 often makes so wide a gap too narrow, by a few tenths of an eV or, in the widest, by over 2 eV, so levels may lie further from one edge or both than is given, and one just inside the true gap may be missed. The edges' error also passes into the formation energies of charged states, and of those with a shallow or localised carrier."]}, "run_times": {"this_property": ["Our DFT code, r²SCAN single point (13 atoms, 60 k-points): 10 s on 4 vCPUs (Intel Xeon).", "Our DFT code, HSE06 single point with band energies (13 atoms, 32 k-points, bands at 2 k-points): 39 s on 16 vCPUs (Intel Xeon).", "Our DFT code, r²SCAN single point with band energies (13 atoms, 135 k-points, bands at 4 k-points): 15 s on 4 vCPUs (Intel Xeon).", "Our DFT code, r²SCAN DFPT Γ-point phonons, permittivity and Born charges with their ground state (13 atoms, 60 k-points, further k-points of its own for the field's response): 25 s on 16 vCPUs (AMD EPYC).", "pydefect, finite-size charge corrections, 15 runs: 2 to 4 s each on 4 vCPUs, summing to 35 s.", "Our DFT code, r²SCAN single point, 5 runs (78 atoms, 1 k-point): from 29 s to 82 s (spin-polarised) on 4 vCPUs (Intel Xeon), summing to 3.8 min.", "Our DFT code, r²SCAN single point with band energies (13 atoms, 135 k-points, bands at 16 k-points): 14 s on 4 vCPUs (Intel Xeon).", "Its runs, timed or not, include those on the perfect crystal, and any on an element, but not those behind its hull of competing phases."]}}